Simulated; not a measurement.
{"formula": "ZnInGa6", "space_group": "P4/mmm", "property": "relaxed structure and formation energy", "method": {"name": "r²SCAN", "program": "dft", "known_error": "On alloys and other crystals with few anions or none in our tests, it missed measured formation enthalpies by 0.05 eV per atom and volumes by 1.5% on average. Its competing phases and elements may have used any of our builds. Put on one zero, their energies agreed within 0.13 meV per atom in nine of ten, but about one magnetic run in fifty ended in another state."}, "notes": ["A learned potential took the relaxation's first steps, and DFT finished it. No distortion of lower symmetry was looked for, except any that an order of spins or orbitals brings, so the crystal may be unstable against one.", "The hull is built from a list of measured and predicted phases of these elements, in the same method. Most of those were relaxed by a learned potential and then loosely by DFT, which in a few left the potential's cell as it was.", "The states at the Fermi level are averaged over about 0.1 eV.", "A label such as Ga1 counts that element's sites, in the structure's order.", "The formation energy is relative to hcp Zn, tetragonal In and α-Ga.", "Our list of phases has no other structure of this formula, so none was compared."], "structure": {"cell": {"a": 4.238, "c": 8.249}, "sites": [["Zn", "1a", 0, 0, 0], ["In", "1b", 0, 0, 0.5], ["Ga", "1c", 0.5, 0.5, 0], ["Ga", "1d", 0.5, 0.5, 0.5], ["Ga", "4i", 0, 0.5, 0.2302]], "relaxed_in": "r²SCAN", "before_relaxation": {"source": "a calculated one from the Alexandria database", "space_group": "P4/mmm", "cell": {"a": 4.214, "c": 8.735}, "sites": [["Zn", "1a", 0, 0, 0], ["In", "1b", 0, 0, 0.5], ["Ga", "1c", 0.5, 0.5, 0], ["Ga", "1d", 0.5, 0.5, 0.5], ["Ga", "4i", 0, 0.5, 0.2312]]}}, "values": {"formation_energy_eV_per_atom": 0.135, "energy_above_hull_meV_per_atom": 137, "cohesive_energy_eV_per_atom": 2.48, "band_gap_eV": 0.0, "states_at_fermi_level_per_eV_per_atom": 0.35, "unenhanced_sommerfeld_coefficient_mJ_per_K2_per_mol_of_atoms": 0.83, "density_g_per_cm3": 6.71, "volume_Å3_per_atom": 18.52, "magnetic_order": "none", "dimensions_of_bonding": 3, "is_polar": false, "nearest_neighbours_Å": {"Ga–Ga": 2.85, "Zn–Ga": 2.85, "In–Ga": 3.0}, "neighbours": {"Zn": "12 Ga (8 at 2.85 and 4 at 3.00 Å) [cuboctahedron]", "In": "12 Ga (4 at 3.00 and 8 at 3.07 Å) [cuboctahedron]", "Ga1": "8 Ga at 2.85 Å and 4 Zn at 3.00 Å [cuboctahedron]", "Ga2": "4 In at 3.00 Å and 8 Ga at 3.07 Å [cuboctahedron]", "Ga3": "2 Zn at 2.85 Å, 8 Ga (2 at 2.85, 4 at 3.00 and 2 at 3.07 Å) and 2 In at 3.07 Å [cuboctahedron]"}, "lowest_mixture_of_other_formulas": [{"formula": "Ga", "share_of_atoms": 0.75}, {"formula": "ZnIn2", "space_group": "Fm-3m", "share_of_atoms": 0.188, "formation_energy_eV_per_atom": -0.011, "structure_is_from": "Alexandria"}, {"formula": "Zn", "share_of_atoms": 0.062}], "energy_above_that_mixture_meV_per_atom": 137}, "notes_on_the_results": {"notes": ["No moments survive from a start with parallel spins."]}, "run_times": {"relaxation_and_ground_state": ["The learned potential PET-MAD, first guess at the structure, which DFT may not use (8 atoms): 13 s on 4 vCPUs (AMD EPYC).", "r²SCAN single point, 3 runs (8 atoms): from 8 s (216 k-points, light settings) to 13 s (216 k-points, spin-polarised, light settings) on 4 vCPUs (AMD EPYC), summing to 30 s.", "r²SCAN relaxation (8 atoms, 294 k-points, 9 steps): 20 s on 4 vCPUs (AMD EPYC).", "r²SCAN relaxation (8 atoms, 576 k-points, 9 steps): 13 s on 16 vCPUs (AMD EPYC).", "r²SCAN single point with band energies (8 atoms, 294 k-points, bands at 158 k-points): 14 s on 4 vCPUs (AMD EPYC).", "Together these used 8.6 vCPU-minutes."]}}